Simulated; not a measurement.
{"formula": "Y3MgN", "space_group": "Pmmm", "property": "plasma frequency and Fermi velocity", "method": {"name": "r²SCAN", "program": "The DFT code and BoltzTraP2 26.3.1", "known_error": "In our tests on 28 metals, its plasma frequencies missed the measured ones by 13% in the median and were mostly too high, most of all in the magnets Fe and FeSn, at 1.7 and 2.6 times the measured."}, "notes": ["BoltzTraP2 interpolated the bands from 747 irreducible k-points. The sums over the Fermi surface are at 300 K, without spin–orbit coupling. The plasma frequency is Drude's, unscreened. All electrons are taken to have one mean free path λ, which isn't calculated. Correlations that make electrons heavier are left out."], "caution": "The crystal's structure or ground state is in some doubt; see the notes after the results.", "values": {"plasma_frequency_eV": 2.72, "rms_fermi_velocity_1e5_m_per_s": 3.41, "resistivity_times_mean_free_path_1e-16_ohm_m2": 24.3, "lowest_plasma_frequency_eV": 1.48, "highest_plasma_frequency_eV": 3.46, "resistivity_times_mean_free_path_along_best_axis_1e-16_ohm_m2": 15.1, "resistivity_times_mean_free_path_along_worst_axis_1e-16_ohm_m2": 72.6}, "structure": {"cell": {"a": 3.523, "b": 4.811, "c": 6.997}, "sites": [["Y", "1a", 0, 0, 0], ["Y", "2t", 0.5, 0.5, 0.238], ["Mg", "1c", 0, 0, 0.5], ["N", "1e", 0, 0.5, 0]], "relaxed_in": "r²SCAN", "starting_structure": "a calculated one from the Alexandria database"}, "ground_state": {"method": "r²SCAN", "program": "dft", "energy_above_hull_meV_per_atom": 72, "magnetic_order": "none"}, "notes_on_the_results": {"notes": ["The plasma frequency is 3.46 eV along a, 2.83 along b and 1.48 along c, with a root mean square of 2.72. On their own k-mesh, these sums have 0.58 states per eV and atom at the Fermi level.", "The resistivity times λ is 15.1 × 10⁻¹⁶ Ω m² along a, 22.8 along b and 72.6 along c, with a harmonic mean of 24.3.", "The remaining notes are on the crystal's structure and ground state.", "Another structure of this formula, one from Alexandria in space group Pm-3m, lies 70 meV per atom below the crystal."]}, "run_times": {"this_property": ["r²SCAN single point with band energies, 4 runs (5 atoms, 378 k-points): from 12 s (bands at 117 k-points) to 16 s (bands at 320 k-points) on 4 vCPUs (AMD EPYC), summing to 58 s.", "r²SCAN single point with band energies (5 atoms, 378 k-points, bands at 747 k-points): 9 s on 16 vCPUs (AMD EPYC).", "BoltzTraP2, band interpolation and Boltzmann transport, 3 runs (5 atoms): from 5 s (4 bands, 117 irreducible k-points) to 8 s (5 bands, 747 irreducible k-points) on 4 vCPUs (Intel Xeon), summing to 18 s.", "Together these used 7.5 vCPU-minutes."]}}